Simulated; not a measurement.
{"formula": "Mn5AuCl12", "space_group": "C2/m", "property": "magnetic ground state among collinear orders", "method": {"name": "r²SCAN+U+rVV10 (U = 1.7 eV on Mn)", "program": "dft", "known_error": "On oxides and halides with a U in our tests, it told rightly whether a magnet has a net moment or is an antiferromagnet in 158 of 184, missed measured ordered moments by 0.3 μB on average, and gave an order to 10 of 11 that really have none. Its competing phases and elements may have used any of our builds. Put on one zero, their energies agreed within 0.13 meV per atom in nine of ten, but about one magnetic run in fifty ended in another state."}, "notes": ["The moments are spins alone, and a site's is that within a sphere whose radius is about 0.4 of its atom's shortest bond.", "A label such as Mn1 counts that element's sites, in the structure's order.", "The values with spin–orbit coupling rest on a further run, with no atom moved and the spins started along c. All the others leave it out."], "caution": "Some of these results are doubtful; see the notes after them.", "structure": {"cell": {"a": 6.348, "b": 11.232, "c": 11.864, "beta": 101.36}, "sites": [["Au", "2a", 0, 0, 0], ["Mn", "2d", 0, 0.5, 0.5], ["Mn", "4g", 0, 0.3259, 0], ["Mn", "4h", 0, 0.1674, 0.5], ["Cl", "4i", 0.21, 0, 0.6193], ["Cl", "4i", 0.3609, 0, 0.1135], ["Cl", "8j", 0.2098, 0.3338, 0.619], ["Cl", "8j", 0.1371, 0.1763, 0.8734]], "relaxed_in": "r²SCAN+U+rVV10 (U = 1.7 eV on Mn)", "starting_structure": "a guess, made by putting other elements into a known structure and scaling its cell"}, "values": {"magnetic_order": "antiferromagnetic", "kind_of_order_is_decided_in_this_method": true, "net_moment_μB_per_formula_unit": 0.0, "site_moments_μB": {"Au": [0.43, -0.43], "Mn1": [4.49, -4.49], "Mn2": [4.46, -4.46], "Mn3": [4.49, -4.49], "Cl1": [0.07, -0.07], "Cl2": [0.14, -0.14], "Cl4": [0.05, -0.05]}, "with_spin_orbit": {"sizes_of_spin_moments_μB": {"Mn": 4.48, "Au": 0.43}}, "without_it_on_the_same_k_points": {"sizes_of_spin_moments_μB": {"Mn": 4.48, "Au": 0.43}}, "list_of_orders": [{"order": "the ground state's order (spins opposed in all of the Mn2–Mn2 pairs at 3.61 Å, none of the Mn1–Mn3 pairs at 3.69 Å, all at 3.74 Å and none of the Au–Mn1 pairs at 6.15 Å)", "energy_meV_per_magnetic_atom": -5.1}, {"order": "spins opposed in all of the Mn2–Mn2 pairs at 3.61 Å, none of the Mn1–Mn3 pairs at 3.69 Å, all at 3.74 Å and half of the Au–Mn1 pairs at 6.15 Å", "energy_meV_per_magnetic_atom": -4.9}, {"order": "spins opposed in all of the Mn2–Mn2 pairs at 3.61 Å, none of the Mn1–Mn3 pairs at 3.69 Å, all at 3.74 Å and all of the Au–Mn1 pairs at 6.15 Å", "energy_meV_per_magnetic_atom": -4.8}, {"order": "Au opposed to Mn (spins opposed in none of the Mn2–Mn2 pairs at 3.61 Å, none of the Mn1–Mn3 pairs at 3.69 Å, none at 3.74 Å and all of the Au–Mn1 pairs at 6.15 Å)", "energy_meV_per_magnetic_atom": -1.5}, {"order": "parallel spins", "energy_meV_per_magnetic_atom": 0}]}, "ground_state": {"method": "r²SCAN+U+rVV10", "program": "dft", "energy_above_hull_meV_per_atom": 36}, "notes_on_the_results": {"notes": ["By their coarse meshes of k-points, the list's energies can be several meV off.", "Spins are opposed in all of the Mn2–Mn2 pairs at 3.60 Å and in all of the Au–Mn2 pairs at 3.66 Å. The spins form (010) layers 1.9 Å apart, three up and three down.", "This is the lowest state found from 54 collinear starts. The list's distances and energies, per Au or Mn atom, are from rougher runs with fewer k-points, on the structure relaxed from parallel spins. With the two compared states relaxed and with the full k-points, this state lies 5.5 meV per Au or Mn atom below parallel spins. The list leaves out further states, from −4.3 up.", "The crystal has moments on Au, which has no U, and in our tests on such compounds the gap in r²SCAN+U+rVV10 was typically a third of HSE06's."]}}